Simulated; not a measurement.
{"formula": "C4H6AgN3", "space_group": "Pna2_1", "property": "electric field gradients and quadrupole couplings", "method": {"name": "r²SCAN+rVV10", "program": "dft", "known_error": "In our tests on 74 crystals, 83 quadrupole couplings of various elements lay typically 10% from the measured ones, and within 25% four times in five, though small ones can be far off."}, "notes": ["The gradients are for atoms at rest. Vzz is the tensor's principal value of largest size. A coupling is the size of eQVzz/h, for the isotope's tabulated quadrupole moment Q (Stone, IAEA, INDC(NDS)-0833, 2021). A site's number counts its element's sites in the structure's order.", "Our tests had no ²H, and no ¹⁴N in a molecule. Where water or a CH₃, NH₃ or NH₄ group turns, a measured coupling is an average, and can be far smaller.", "The remaining notes are on the crystal's structure and ground state.", "Another structure of this formula may hold other molecules, as an isomer does, and then isn't a form of the same compound.", "The gap in r²SCAN+rVV10 is typically 20 to 30% too narrow, by our tests."], "caution": "Some of these results are doubtful; see the notes after them.", "values": {"sites": {"Ag": {"Vzz_1e21_V_per_m2": 23.4, "asymmetry": 0.81}, "C1": {"Vzz_1e21_V_per_m2": -1.86, "asymmetry": 0.49}, "C2": {"Vzz_1e21_V_per_m2": 0.98, "asymmetry": 0.33}, "C3": {"Vzz_1e21_V_per_m2": 0.82, "asymmetry": 0.93}, "C4": {"Vzz_1e21_V_per_m2": -1.82, "asymmetry": 0.61}, "N1": {"Vzz_1e21_V_per_m2": -7.54, "asymmetry": 0.82, "Vzz_axis": "at 36° to its shortest bond (to C)", "isotope": "14N", "quadrupole_coupling_size_MHz": 3.73, "highest_NQR_line_MHz": 3.56}, "N2": {"Vzz_1e21_V_per_m2": -3.82, "asymmetry": 0.81, "Vzz_axis": "at 51° to its shortest bond (to C)", "isotope": "14N", "quadrupole_coupling_size_MHz": 1.89, "highest_NQR_line_MHz": 1.8}, "N3": {"Vzz_1e21_V_per_m2": 6.08, "asymmetry": 0.51, "Vzz_axis": "at 52° to its shortest bond (to C)", "isotope": "14N", "quadrupole_coupling_size_MHz": 3.01, "highest_NQR_line_MHz": 2.64}, "H1": {"Vzz_1e21_V_per_m2": 2.68, "asymmetry": 0.02, "isotope": "2H", "quadrupole_coupling_size_MHz": 0.185, "highest_NQR_line_MHz": 0.14}, "H2": {"Vzz_1e21_V_per_m2": 2.72, "asymmetry": 0.03, "isotope": "2H", "quadrupole_coupling_size_MHz": 0.188, "highest_NQR_line_MHz": 0.142}, "H3": {"Vzz_1e21_V_per_m2": 2.79, "asymmetry": 0.02, "isotope": "2H", "quadrupole_coupling_size_MHz": 0.193, "highest_NQR_line_MHz": 0.146}, "H4": {"Vzz_1e21_V_per_m2": 2.78, "asymmetry": 0.03, "isotope": "2H", "quadrupole_coupling_size_MHz": 0.192, "highest_NQR_line_MHz": 0.145}, "H5": {"Vzz_1e21_V_per_m2": 2.86, "asymmetry": 0.09, "isotope": "2H", "quadrupole_coupling_size_MHz": 0.198, "highest_NQR_line_MHz": 0.153}, "H6": {"Vzz_1e21_V_per_m2": 2.82, "asymmetry": 0.03, "isotope": "2H", "quadrupole_coupling_size_MHz": 0.195, "highest_NQR_line_MHz": 0.148}}}, "structure": {"cell": {"a": 6.796, "b": 8.207, "c": 9.495}, "sites": [["Ag", "4a", 0.1998, 0.22, 0], ["C", "4a", 0.0011, 0.0743, 0.2705], ["C", "4a", -0.0042, 0.3403, 0.573], ["C", "4a", 0.0048, 0.452, 0.7019], ["C", "4a", 0.2083, 0.4811, 0.7524], ["N", "4a", 0.0164, 0.9618, 0.369], ["N", "4a", 0.1684, 0.0916, 0.195], ["N", "4a", 0.2039, 0.9018, 0.3572], ["H", "4a", 0.0595, 0.4293, 0.175], ["H", "4a", 0.0831, 0.5996, 0.2875], ["H", "4a", 0.0355, 0.2155, 0.6007], ["H", "4a", 0.0971, 0.3824, 0.4911], ["H", "4a", 0.1298, 0.8539, 0.7529], ["H", "4a", 0.1521, 0.6605, 0.0288]], "relaxed_in": "r²SCAN+rVV10", "starting_structure": "a measured one from the Crystallography Open Database"}, "ground_state": {"method": "r²SCAN+rVV10", "program": "dft", "energy_above_hull_meV_per_atom": 195, "magnetic_order": "none"}, "notes_on_the_results": {"notes": ["By Löwdin's projections, N1's p orbital along the axis of Vzz holds 1.54 electrons, and the two across it 1.15 each on average; N2's p orbital along the axis of Vzz holds 1.51 electrons, and the two across it 1.25 each on average; N3's p orbital along the axis of Vzz holds 1.04 electrons, and the two across it 1.42 each on average. These counts move charge from anions to cations, so they compare only between sites with like neighbours, and to about 0.03 electron. In our tests such counts followed large changes of a gradient, but not always those of about 10%.", "Where the asymmetry is near 1, Vzz's sign and axis say little.", "The remaining notes are on the crystal's structure and ground state.", "Its volume ends 5% smaller than in the measured structure from which it began.", "Another structure of this formula, a measured one (COD 7200314) in space group I-42d, lies 16 meV per atom below the crystal."]}, "run_times": {"this_property": ["r²SCAN+rVV10 single point with electric field gradients (56 atoms, 72 k-points): 28 s on 16 vCPUs (AMD EPYC).", "r²SCAN+rVV10 single point (56 atoms, 72 k-points): 41 s on 16 vCPUs (AMD EPYC).", "Together these used 18 vCPU-minutes."]}}